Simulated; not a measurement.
{"formula": "La3PdSi3", "space_group": "Imm2", "property": "plasma frequency and Fermi velocity", "method": {"name": "r²SCAN", "program": "The DFT code and BoltzTraP2 26.3.1", "known_error": "In our tests on 28 metals, its plasma frequencies missed the measured ones by 13% in the median and were mostly too high, most of all in the magnets Fe and FeSn, at 1.7 and 2.6 times the measured."}, "notes": ["BoltzTraP2 interpolated the bands from 554 irreducible k-points. The sums over the Fermi surface are at 300 K, without spin–orbit coupling. The plasma frequency is Drude's, unscreened. All electrons are taken to have one mean free path λ, which isn't calculated. Correlations that make electrons heavier are left out.", "These are the figures of the magnetic order that is given, and can change much with that order."], "caution": "The crystal's structure or ground state is in some doubt; see the notes after the results.", "structure": {"cell": {"a": 4.15, "b": 4.41, "c": 18.755}, "sites": [["La", "2a", 0, 0, 0], ["La", "2a", 0, 0, 0.3685], ["La", "2b", 0, 0.5, 0.6837], ["Pd", "2b", 0, 0.5, 0.2483], ["Si", "2a", 0, 0, 0.5466], ["Si", "2a", 0, 0, 0.8225], ["Si", "2b", 0, 0.5, 0.1209]], "relaxed_in": "r²SCAN", "starting_structure": "a calculated one from the Alexandria database"}, "values": {"plasma_frequency_eV": 1.85, "rms_fermi_velocity_1e5_m_per_s": 2.53, "resistivity_times_mean_free_path_1e-16_ohm_m2": 41.1, "lowest_plasma_frequency_eV": 0.83, "highest_plasma_frequency_eV": 2.43, "resistivity_times_mean_free_path_along_best_axis_1e-16_ohm_m2": 26.1, "resistivity_times_mean_free_path_along_worst_axis_1e-16_ohm_m2": 157, "spin_polarisation_of_current_percent": 5}, "ground_state": {"method": "r²SCAN", "program": "dft", "energy_above_hull_meV_per_atom": 32, "magnetic_order": "ferromagnetic", "kind_of_order_is_decided_in_this_method": false}, "notes_on_the_results": {"notes": ["The plasma frequency is 2.43 eV along a, 1.92 along b and 0.83 along c, with a root mean square of 1.85.", "The resistivity times λ is 26.1 × 10⁻¹⁶ Ω m² along a, 35.3 along b and 157 along c, with a harmonic mean of 41.1.", "The mean plasma frequency is 1.34 eV for the majority spin and 1.27 eV for the minority spin, which add in squares. In these sums the two spins have 0.31 and 0.19 states per eV and atom, with root-mean-square velocities of 2.33 and 2.82 × 10⁵ m/s. With one relaxation time, the current's spin polarisation is 5%, in favour of the majority spin.", "The remaining notes are on the crystal's structure and ground state.", "The magnetic order is undecided, since a rougher run with opposed spins, which are slight within the atomic spheres, ended near or below parallel spins and wasn't followed up. DFT often gives a metal weak moments that the real one lacks, so this one's may not be real."]}, "run_times": {"this_property": ["r²SCAN single point with band energies, 5 runs (7 atoms, 512 k-points, spin-polarised): from 48 s (bands at 214 k-points) to 71 s (bands at 554 k-points) on 16 vCPUs (AMD EPYC), summing to 4.9 min.", "BoltzTraP2, band interpolation and Boltzmann transport, 3 runs (7 atoms): from 5 s (9 bands, 82 irreducible k-points) to 7 s (10 bands, 554 irreducible k-points) on 4 vCPUs (AMD EPYC), summing to 17 s.", "Together these used 80 vCPU-minutes."]}}